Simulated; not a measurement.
{"formula": "Mg4PdZn", "space_group": "I422", "property": "optical response and colour of a metal", "method": {"name": "r²SCAN", "program": "dft", "known_error": "In our tests on 21 metals, its reflectance near 633 nm missed the measured one by 4 percentage points in the median, but by 19 to 28 in copper, TiN and AuAl₂, and in an earlier test by 38 in VN."}, "notes": ["The spectrum is that of independent particles, without local fields or spin–orbit coupling. The free electrons' damping isn't calculated, but taken as 0.1 eV. The transitions between bands are smeared by 0.1 eV, and their lifetimes, which would smooth peaks and dips, are left out.", "A reflectance is a flat surface's at normal incidence, and the colour is that of its mirror reflection in daylight. They and ε are means over polarisations. The film is free-standing and has that mean ε, and the sunlight is AM1.5G. The sphere is far smaller than the wavelength, and a value for a range is a mean over photon energy.", "The lowest plasmon is taken as the first energy at which ε₁ rises through zero with an ε₂ under 2, or under 5 if that zero is sharp. The strongest peak of energy loss can lie far higher. Over 8 eV ε₁ often grazes zero, so the plasmon can be many eV wide, and another zero could have counted. Its energy hasn't been tested against measurement."], "structure": {"cell": {"a": 6.538, "c": 5.304}, "sites": [["Mg", "8j", 0.1668, 0.6668, 0.25], ["Pd", "2a", 0, 0, 0], ["Zn", "2b", 0, 0, 0.5]], "relaxed_in": "r²SCAN", "starting_structure": "a calculated one from the Alexandria database"}, "values": {"unscreened_plasma_energy_of_free_electrons_eV": 6.46, "least_unscreened_plasma_energy_over_polarisations_eV": 6.06, "polarisation_of_plasmon_and_onset": "none, as they are those of the mean ε", "lowest_plasmon_eV": 10.92, "interband_onset_eV": null, "reflectance_percent": {"450 nm": 77, "550 nm": 82, "633 nm": 83, "650 nm": 83}, "permittivity_at_633_nm": {"ε1": -23, "ε2": 13}, "interband_ε2": {"0.5 eV": 104, "0.75 eV": 55, "1 eV": 41, "1.25 eV": 37, "1.5 eV": 29, "2 eV": 12, "3 eV": 5.7, "5 eV": 2.6}, "plasmonic_quality_−ε1/ε2_at_633_nm": 1.8, "colour_CIELAB": {"L*": 93, "a*": -1, "b*": 4, "C*": 4}, "sunlight_absorbed_by_an_opaque_piece_percent": 19, "daylight_through_a_10_nm_film_percent": 28, "width_of_hyperbolic_range_eV": 0.0, "absorption_of_a_small_sphere_in_water_um2_per_um3": {"400 to 700 nm": 15, "700 to 1350 nm": 2.2}, "mean_interband_ε2_from_800_to_2500_nm": 49}, "ground_state": {"method": "r²SCAN", "program": "dft", "energy_above_hull_meV_per_atom": 0, "magnetic_order": "none"}, "notes_on_the_results": {"notes": ["The free electrons' plasma energy is 6.46 eV (6.6 across c and 6.1 along c). With the transitions between bands, the lowest plasmon lies at 10.92 eV, where the mean ε₁ rises through zero and ε₂, with the free electrons' part, is 0.74.", "The mean ε₂ of the transitions between bands is already over 1 at 0.3 eV, the lowest energy that is looked at, so no onset is given. A clear window, in which it stays under 1 just above the plasmon, is looked for only where the plasmon lies under 5 eV.", "At 633 nm, depending on the polarisation, it reflects 86% across c and 78% along c, a contrast of 9 points by the unrounded values.", "The absorption of a small sphere of it in water has no strong, clear peak between 0.5 and 5 eV, but rises to 202 μm² per μm³ by 5 eV. The sphere's plasmon needs ε₁ near −3.5 and a small ε₂."]}, "run_times": {"this_property": ["r²SCAN single point with independent-particle optics (6 atoms, 8×8×8 k-mesh, 39 empty bands, k·p interpolation between the k-points): 12 min on 4 vCPUs (AMD EPYC)."]}}